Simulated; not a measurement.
{"film": "amorphous In–Sn–Zn oxide (In:Sn:Zn = 1:1:1)", "defect": "one H in an oxygen vacancy", "series": "Single H atoms in oxygen vacancies in amorphous In–Sn–Zn oxide (In:Sn:Zn = 1:1:1), from site to site", "method": "Plane-wave PAW DFT in our DFT code, at the one k-point (¼, ¼, ¼) and at the film's own fixed lattice. r²SCAN found the structures, with the middle of a smooth cutoff at 330 eV in the searches and then at 540 eV. HSE06, DD-PBE0 and HISS are single points at those structures, at 510 eV. DD-PBE0 has 1/ε∞ = 0.256 of exact exchange, by the film's calculated ε∞, and HISS is a double range-separated hybrid. An even number of electrons was relaxed without spin, and then tested for a lower magnetic state in r²SCAN, but in the hybrids only at saddles with a narrow gap. \"HSE06, relaxed\" is no single point, but has each structure converged again in HSE06. At each charge DFT relaxed starting structures about the site, and for a full shell that stayed there a learned potential proposed more. The lowest form at the site was taken, which needn't be the lowest in the cell. Where hops were searched, it then settled, step by step, into any lower minimum that it reaches with its electrons kept, either over less than 0.2 eV or, if that minimum is no hop away, by a way no higher than its lowest hop. Values are for the settled form unless they say otherwise. Only forms with the H on metal were searched, and a hydroxyl beside trapped electrons may lie lower, as one did by 1.1 eV in r²SCAN in a cell of amorphous SnO₂. Further electrons count as the defect's if a metal within 4.2 Å of the H has a good share of them, so their trap may be a new bond beside it. Some starts at −1 moved metals, an O or the H by 1 to 3 Å to make room for one, and how fast such a form arises is unknown. The learned potential followed up only the first round of those starts, and only where that gave a new or lower form. A formation energy has the Fermi level at the conduction edge, counts O from ½O₂ and H from ½H₂ at rest, and has Kumagai and Oba's correction for a charge's images. A level (q/q′) is the Fermi level at which those charges tie. Levels are counted from the same method's conduction edge in the perfect cell, with its atoms at rest, so a negative one is in the gap and a positive one in the band. That edge is at Γ, from a 2×2×2 mesh. Electrons that spread over more than a quarter of the atoms are the band's, and give no value. Atoms' shares and charges, lengths and harmonic wavenumbers are r²SCAN's. A free energy adds the ideal gas and three modes for each atom that comes or goes, and no other change in the film's vibrations or edges. To see whether the glass itself had relaxed, each full shell's form was undone, with any missing O put back in the best of up to 25 holes. A form one hop away wasn't, and may include such a gain. It's the end of one of the lowest few hops, and others may end lower. A metal counts as bonded to O and to H within 2.65 and 2.45 Å for In, 2.6 and 2.35 Å for Sn and 2.5 and 2.25 Å for Zn. A bond to O is broken or made if it passes that by 0.15 Å on both sides. Coordinates are in Å from the O, the vacant site, the H or the middle of two H.", "film's_making": "The film is modelled by 6 cubic and periodic cells of 150 atoms, with no surface and no hydrogen of their own. They're fully oxidised (In at +3, Sn at +4, Zn at +2), so no cation dopes them, and they have no carriers. A learned potential cooled each from a melt, at 30 K/ps from 1,900 to 700 K, at no pressure. Its cations began mixed at random, and cells so small can't show whether they would separate. 1 more of this film's cells was dropped for beginning to crystallise. r²SCAN relaxed the cells to zero pressure, though a cube keeps a shear stress, mostly of 1 to 2 GPa, and aged them: it put a vacancy (neutral, and +2) or a proton at each O, or a hydride beside each metal atom, relaxed, undid that and relaxed again, and kept forms that were over 0.04 eV lower with no O–O or metal–metal bond. A wider search can still find lower ones. A sputtered or ALD film isn't made so, and its structure may differ.", "known_errors": "A random sample of defects was repeated, across some tens of amorphous oxides of In or Sn with various other cations. At the same structures, 34 r²SCAN levels differed in VASP by 0.03 eV, and 70 formation energies by 0.05 (root mean squares; 2 and 4% of the gap). From each method's conduction edge, 136 levels lay on average 0.53 eV higher in r²SCAN than in the RPA with G₀W₀'s edge, and 0.38 higher in HSE06 (20 and 14% of G₀W₀'s gap). DD-PBE0's and HISS's differed from the RPA's by 2 and 4% of it (root mean squares), though their gaps are 19 and 23% wider. None of those was a one-electron level, or that of a hydroxyl's own search. The following tests are of the same methods in amorphous In–Ga–Zn oxides, and not in this film. At 34 sites r²SCAN's search was repeated with twice the effort and another seed. Of their 60 forms, 49 kept their energy within 0.05 eV. Seven came out lower, by up to 0.4 eV (about 30% of r²SCAN's gap), and four higher, by up to 0.75. Forms in five compositions were relaxed again in cells eight times as large, in r²SCAN at the lower cutoff and with no new search. Some bare vacancies then gave their electrons to the band, and fell by 0.4 to 1.5 eV (30% of r²SCAN's gap or more), so the small cell can hold forms that a film wouldn't. They were all three neutral ones whose filled level lay within 0.3 eV of the conduction edge, three of 13 from there to 0.7, and seven of nine at +1 within 0.6, but none of 13 deeper forms. With electrons kept at the defect, 39 levels moved by 0.05 eV (root mean square; 4% of that gap), and 81 formation energies by 0.06, but 20 others, in which more than five atoms move over 0.5 Å, by 0.18 (15%). Those tests were made before starts that rearrange the film were added at −1. With about twice the starts, that form's energy then stayed within 0.05 eV at 11 of 16 sites, fell at two, by up to 0.7 eV (about half of r²SCAN's gap), and rose at three, by up to 0.5. In cells eight times as large, 20 forms with two electrons trapped beside one H were relaxed again too. Five of the nine whose filled level lay over r²SCAN's conduction edge or within 0.3 eV of it gave them to the band, but none of 11 deeper ones. With their electrons kept, their levels moved by 0.05 eV (root mean square; 3% of r²SCAN's gap).", "lab_check": "Nothing that this method gives for defects in this film has been checked against measurements. Against six measured amorphous oxides with Sn or Mg, HSE06's gaps were on average 31% too narrow, and HISS's and DD-PBE0's 12 and 15% off (root mean squares). What follows is of the same method in oxides of In, Ga and Zn alone. We found no measured thermodynamic level or formation energy of this defect in an amorphous film, so those and their trends with composition are unchecked. In crystalline ZnO, r²SCAN makes H on an O site a shallow donor, as is observed. Five of hydrogen's harmonic wavenumbers in crystalline ZnO and In₂O₃ were 5.3% from measured ones in r²SCAN (root mean square, with the stretches' anharmonicity taken out), which just misses our bar of 5%. This defect's two were 8% low and 5% high. HSE06's gap of amorphous InGaZnO₄ is 21% under measured ones, and DD-PBE0's and HISS's are 8 to 9% over.", "cell": {"atoms": "In20 Sn20 Zn20 O90", "side_Å": 12.32, "film's_density_g/cm³": 6.49}, "site": "cell 4, site 62 (Sn3Zn), an O that was chosen at random, apart from its cell's others", "that_O_in_the_perfect_film": {"its_metals_(and_how_many_O_each_has)": "Zn at 2.04 Å (4 O), Sn at 2.05 Å (5 O), Sn at 2.21 Å (6 O), Sn at 2.25 Å (6 O)", "Bader_charge_e": -1.32, "electron's_potential_energy_over_the_mean_at_O_eV": -0.54, "atoms_within_3.5_Å_xyz": "O 0.00 0.00 0.00; Zn -1.80 0.31 0.90; Sn 0.88 -1.42 1.19; Sn 0.95 1.69 1.05; Sn -0.86 -1.50 -1.44; O -0.18 -2.70 0.06; O 1.20 0.19 2.46; O -1.16 2.15 1.26; O 1.06 -1.38 -2.20; O -1.81 0.15 -2.19; O 2.66 1.03 0.14; O -1.62 -1.21 2.04; O 0.55 2.95 -0.48; In 2.51 0.19 -1.79; O 2.68 -1.75 0.38; Zn -0.54 1.19 -3.18; O -2.73 -2.07 -0.69"}, "cell's_gap_eV": {"r²SCAN": 1.08, "HSE06": 2.17, "DD-PBE0": 2.92, "HISS": 3.11, "HSE06, relaxed": 2.24}, "calculated_static_permittivity_in_the_correction": 15.0, "charges": [{"charge": "+1", "starting_structures": "28", "hydrogen_is": "H on metal", "hydrogen": [{"nearest_O_Å": 2.548, "its_metals": "Sn at 1.87 Å (5 O), Zn at 2.06 Å (4 O), Sn at 2.12 Å (5 O)", "Bader_charge_e": -0.49}], "from_the_chosen_site_Å": 0.34, "film's_change": {"furthest_move": "Zn by 1.22 Å", "move_over_0.5_Å": "3 Zn and 2 O", "bonds_broken": "1 In–O and 3 Zn–O", "bonds_made": "1 Sn–O and 6 Zn–O"}, "atoms_within_3.5_Å_xyz": "H 0.00 0.00 0.00; Sn 0.46 -1.40 1.16; Zn -2.02 0.21 0.30; Sn 0.80 1.71 0.97; O -1.78 0.00 -1.82; O 0.95 0.21 2.38; O -1.35 2.01 1.01; O 2.47 0.96 0.03; O -1.78 -1.14 1.68; O 0.84 -1.38 -2.26; O -0.41 -2.79 0.01; Sn -1.05 -2.00 -1.74; O 0.32 2.75 -0.75; O 2.30 -1.76 0.37; In 2.31 0.25 -2.00; Zn -0.80 1.06 -3.18", "H's_wavenumbers_cm⁻¹": [1374, 991, 848], "formation_energy_eV": {"r²SCAN": 3.38, "HSE06": 3.47, "DD-PBE0": 3.81, "HISS": 4.34, "HSE06, relaxed": 3.53}, "of_which_the_images'_correction_in_r²SCAN_eV": 0.06, "a_lower_form_one_hop_away": {"hop": "from H on metal to a hydroxyl", "barrier_in_r²SCAN_eV": 1.46, "formation_energy_eV": {"r²SCAN": 3.22, "HSE06": 3.2, "DD-PBE0": 3.57, "HISS": 4.22}}, "to_add_for_a_free_energy_eV": {"for its O, against 0.2 bar of O₂": {"100 °C": -0.39}, "for its H, against 0.05 bar of H₂": {"100 °C": 0.32}, "note": "Those two gases can't be in equilibrium together. In H₂, water sets a far lower potential for O, which wasn't calculated."}}, {"charge": "0", "starting_structures": "12, of which 8 gave electrons to the conduction band", "hydrogen_is": "H on metal", "hydrogen": [{"nearest_O_Å": 2.577, "its_metals": "Sn at 1.86 Å (5 O), Sn at 2.04 Å (4 O)", "Bader_charge_e": -0.47}], "trapped_electrons": {"of_the_highest_filled_level": "Sn with 4 O has 25% (and gains 0.62 e)"}, "from_the_chosen_site_Å": 0.44, "film's_change": {"furthest_move": "O by 1.91 Å", "move_over_0.5_Å": "13 O, 4 In, 7 Zn and 1 Sn", "bonds_broken": "9 In–O, 2 Sn–O and 7 Zn–O", "bonds_made": "9 In–O and 10 Zn–O"}, "trapped_electrons'_Kohn–Sham_level_eV": {"r²SCAN": 0.2, "HSE06": -0.28, "DD-PBE0": -0.98, "HISS": -0.84, "HSE06, relaxed": -0.48}, "formation_energy_eV": {"r²SCAN": 5.67, "HSE06": 5.64, "DD-PBE0": 5.67, "HISS": 6.02, "HSE06, relaxed": 5.66}}, {"charge": "−1", "starting_structures": "134, of which 86 gave electrons to the conduction band, 7 went to another place or bonding and 1 trapped their charge elsewhere in the film", "hydrogen_is": "H on metal", "hydrogen": [{"nearest_O_Å": 2.373, "its_metals": "Zn at 1.69 Å (3 O), Sn at 1.84 Å (5 O)", "Bader_charge_e": -0.48}], "trapped_electrons": {"of_the_highest_filled_level": "Sn with 3 O has 19% (and gains 0.85 e), Sn with 5 O has 7% (and gains 0.34 e)", "closest_of_those_metals": "Sn–Sn at 2.82 Å, against 3.11 in the perfect film"}, "from_the_chosen_site_Å": 0.91, "film's_change": {"furthest_move": "O by 0.76 Å", "move_over_0.5_Å": "1 O", "bonds_made": "1 Zn–O"}, "atoms_within_3.5_Å_xyz": "H 0.00 0.00 0.00; Zn -1.04 0.27 1.30; Sn -0.23 -1.51 -1.02; O -1.26 0.05 -2.01; Sn 1.65 -1.23 1.56; O 0.53 -2.59 0.55; O -0.38 2.06 1.76; O 1.77 -1.39 -1.65; O -2.83 0.34 0.60; O -1.04 -1.23 2.44; Zn 0.17 1.15 -2.72; Sn 1.80 1.58 1.75; O -2.08 -2.13 -0.30; O -1.35 2.62 -1.07; O 1.38 2.83 0.09; Sn -2.83 1.23 -1.28; O 2.03 1.37 -2.38", "H's_wavenumbers_cm⁻¹": [1583, 1065, 877], "trapped_electrons'_Kohn–Sham_level_eV": {"r²SCAN": -0.18, "HSE06": -0.82, "DD-PBE0": -1.53, "HISS": -1.44, "HSE06, relaxed": -0.91}, "formation_energy_eV": {"r²SCAN": 5.43, "HSE06": 5.05, "DD-PBE0": 4.75, "HISS": 5.04, "HSE06, relaxed": 5.0}, "of_which_the_images'_correction_in_r²SCAN_eV": 0.08, "to_add_for_a_free_energy_eV": {"for its O, against 0.2 bar of O₂": {"100 °C": -0.39}, "for its H, against 0.05 bar of H₂": {"100 °C": 0.34}, "note": "Those two gases can't be in equilibrium together. In H₂, water sets a far lower potential for O, which wasn't calculated."}}], "level_(+1/−1)_from_the_conduction_edge_eV": {"r²SCAN": 1.03, "HSE06": 0.79, "DD-PBE0": 0.47, "HISS": 0.35, "HSE06, relaxed": 0.74}, "that_level_with_the_lower_forms_one_hop_away_eV": {"r²SCAN": 1.11, "HSE06": 0.92, "DD-PBE0": 0.59, "HISS": 0.41}, "stable_charge_at_the_conduction_edge,_before_any_hop": {"r²SCAN": "+1", "HSE06": "+1", "DD-PBE0": "+1", "HISS": "+1", "HSE06, relaxed": "+1"}, "those_methods_agree_on_it": true, "formation_energy_of_this_site's_vacancy_with_no_H,_before_any_settling_elsewhere,_by_charge_eV": {"+2": {"r²SCAN": 3.76, "HSE06": 3.97, "DD-PBE0": 4.66, "HISS": 5.3}, "0": {"r²SCAN": 3.89, "HSE06": 3.64, "DD-PBE0": 3.68, "HISS": 4.11, "HSE06, relaxed": 3.64}}, "energy_of_filling_it_from_H₂,_for_each_H,_with_electrons_at_the_conduction_edge_eV": {"from charge 0 to +1": {"r²SCAN": -0.51, "HSE06": -0.18, "DD-PBE0": 0.14, "HISS": 0.23, "HSE06, relaxed": -0.11}, "from charge +2 to +1": {"r²SCAN": -0.37, "HSE06": -0.5, "DD-PBE0": -0.84, "HISS": -0.96}}, "notes": ["At charge 0, in r²SCAN, HSE06 and relaxed HSE06, the highest filled level lies over the conduction edge or within 0.6 eV of it, so in a larger cell the band may take its electrons.", "At charge −1, in r²SCAN, the highest filled level lies over the conduction edge or within 0.3 eV of it, so in a larger cell the band may take its electrons."], "note_on_the_runs": "A run of rough relaxations has up to four, with the time of all and the steps of the longest.", "run_times": ["rough r²SCAN relaxations of a search, in our DFT code, 75 runs (150 atoms): 56 to 2,932 s each on 4 vCPUs (AMD EPYC, AMD EPYC 9755, Intel Xeon).", "relaxations with a learned potential, and not DFT, 2 runs (150 atoms): 5 to 8 s each on one shared H100.", "r²SCAN relaxation and single point, in our DFT code, 6 runs (150 atoms): 136 to 641 s each on 8 vCPUs (AMD EPYC, AMD EPYC 9755, Intel Xeon).", "single points in HSE06, DD-PBE0, HISS, with the search for lower states, in our DFT code, 6 runs (150 atoms): 41 to 169 s each on one H100.", "HSE06 relaxation and single point, in our DFT code, 6 runs (150 atoms): 21 to 61 s each on one H100.", "r²SCAN force constants by finite differences, in our DFT code, 3 runs (150 atoms): 142 to 518 s each on 8 vCPUs (AMD EPYC, AMD EPYC 9755, Intel Xeon).", "the molecule O₂ in each method, in our DFT code (2 atoms): 66 s on one H200.", "the molecule H₂ in each method, in our DFT code (2 atoms): 73 s on one H200.", "single points in r²SCAN, HSE06, DD-PBE0, HISS, with the search for lower states, in our DFT code (150 atoms): 2,543 s on 32 vCPUs (Intel Xeon).", "single points in HSE06, with the search for lower states, in our DFT code (150 atoms): 622 s on 32 vCPUs (AMD EPYC)."]}